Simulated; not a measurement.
{"formula": "CuV2S4", "space_group": "F-43m", "property": "magnetocrystalline anisotropy and orbital moments", "method": {"name": "r²SCAN with spin–orbit coupling, by second variation with a local stand-in for r²SCAN's exchange–correlation kernel in the spins' response", "program": "dft", "known_error": "Our tests hardly cover such a crystal, and so don't give its error."}, "notes": ["The crystal and its order are cubic, so to second order in the coupling no direction is favoured. The fourth-order constant that is left isn't calculated.", "Orbital moments are means over a site's atoms, within atomic spheres, in second variation, and positive where parallel to the atom's spin.", "The finest k-mesh has 216 points, with 135 empty bands and a smearing of 0.1 eV.", "An element's sites are numbered as they come in the structure.", "The remaining notes are on the crystal's structure and ground state.", "r²SCAN can choose the wrong magnetic order, or give one to a crystal that really has none."], "caution": "Some of these results are doubtful; see the notes after them.", "values": {"anisotropy_constant_MJ_per_m3": null, "spin_magnetisation_T": 0.29, "orbital_moments_μB": {"spins along a": {"Cu1": 0.012, "Cu2": 0.007, "V": -0.022}}}, "structure": {"cell": {"a": 9.845}, "sites": [["Cu", "4a", 0, 0, 0], ["Cu", "4c", 0.25, 0.25, 0.25], ["V", "16e", 0.618, 0.618, 0.618], ["S", "16e", 0.3785, 0.3785, 0.3785], ["S", "16e", 0.8667, 0.8667, 0.8667]], "relaxed_in": "r²SCAN", "starting_structure": "a calculated one from the Materials Project"}, "ground_state": {"method": "r²SCAN", "program": "dft", "energy_above_hull_meV_per_atom": 13, "magnetic_order": "ferromagnetic"}, "notes_on_the_results": {"notes": ["These values may be far off, even in sign, since it is an insulator whose V has 1 of one spin's d orbitals, and none of the other's, over 80% full.", "Spin–orbit coupling is added to the collinear state by second variation. In r²SCAN the spin moments within atomic spheres are Cu1 −0.12, Cu2 −0.08, V 1.45, S1 −0.09, S2 −0.07 μB.", "The remaining notes are on the crystal's structure and ground state.", "The V ions lie on a symmetry axis and, by a rough count from the net moment, may have their d level partly filled, and no run started from a Jahn–Teller distortion that alternates from ion to ion. So r²SCAN could have missed a gap that needs such a distortion, or an order of the orbitals or charges.", "Calculated moments can open a gap as narrow as this crystal's in one that is really a metal, as r²SCAN's do in TaSe₂, though a real gap may also be wider."]}, "run_times": {"this_property": ["r²SCAN single point with force-theorem magnetic anisotropy (14 atoms, 6×6×6 k-mesh, spin-polarised): 2.7 min on 4 vCPUs (Intel Xeon)."]}}